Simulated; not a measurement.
{"formula": "HfSnS4", "space_group": "P2/m", "property": "spin–orbit splittings at the band edges", "method": {"name": "r²SCAN with spin–orbit coupling", "program": "dft", "known_error": "In our tests on 11 semiconductors with no atom heavier than tellurium, r²SCAN's split-off energies were typically 5% under the measured ones (in Carrier and Wei, arXiv:cond-mat/0403409), while its gaps are usually too narrow, and its spin splittings have had only one test against measurement (Sakano et al., arXiv:1205.3005)."}, "notes": ["The bands, and so the gap, were made self-consistent with spin–orbit coupling, with no atom moved.", "The crystal has an inversion, which with time reversal keeps every level twofold, so no band's spins are split.", "Coordinates of k are in the reciprocal axes of the conventional cell."], "caution": "The crystal's structure or ground state is in some doubt; see the notes after the results.", "structure": {"cell": {"a": 6.377, "b": 3.636, "c": 5.933, "beta": 91.24}, "sites": [["Hf", "1a", 0, 0, 0], ["Sn", "1e", 0.5, 0.5, 0], ["S", "2m", 0.3311, 0, 0.7555], ["S", "2n", 0.1645, 0.5, 0.2454]], "relaxed_in": "r²SCAN+rVV10", "starting_structure": "a calculated one from the Alexandria database"}, "values": {"r²SCAN_gap_without_the_coupling_eV": 0.34, "r²SCAN_gap_with_the_coupling_eV": 0.33, "valence_top_at": "Γ", "conduction_bottom_at": "zone-boundary point k = (0.5, 0.5, 0)", "valence_spin_splitting_meV": 0, "valence_spin_splitting_coefficient_α_eV_Å": 0, "conduction_spin_splitting_meV": 0, "conduction_spin_splitting_coefficient_α_eV_Å": 0}, "ground_state": {"method": "r²SCAN+rVV10", "program": "dft", "energy_above_hull_meV_per_atom": 60, "magnetic_order": "none"}, "notes_on_the_results": {"notes": ["Without the coupling, neither edge is a threefold level that lies clear of the other bands, so no split-off energy is given.", "The remaining notes are on the crystal's structure and ground state.", "In r²SCAN+rVV10, a gap as narrow as this crystal's is often half the real one, or less."]}, "run_times": {"this_property": ["r²SCAN single point, 2 runs (6 atoms): 8 s (72 k-points) and 10 s (280 k-points) on 4 vCPUs (AMD EPYC).", "r²SCAN single point with band energies (6 atoms, 168 k-points, bands at 271 k-points): 10 s on 16 vCPUs (AMD EPYC).", "r²SCAN single point with band energies (6 atoms, 168 k-points, bands at 43 k-points): 12 s on 4 vCPUs (AMD EPYC).", "r²SCAN+SOC single point with band energies (6 atoms, 120 k-points, with a search for the band edges over many further k-points): 8 s on 16 vCPUs (AMD EPYC).", "Together these used 6.8 vCPU-minutes."]}}